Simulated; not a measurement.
{"formula": "Ti8Sn2Te", "space_group": "C2/m", "property": "relaxed structure and formation energy", "method": {"name": "r²SCAN", "program": "dft", "known_error": "On alloys and other crystals with few anions or none in our tests, it missed measured formation enthalpies by 0.05 eV per atom and volumes by 1.5% on average. Its competing phases and elements may have used any of our builds. Put on one zero, their energies agreed within 0.13 meV per atom in nine of ten, but about one magnetic run in fifty ended in another state."}, "notes": ["A learned potential took the relaxation's first steps, and DFT finished it. No distortion of lower symmetry was looked for, except any that an order of spins or orbitals brings, so the crystal may be unstable against one.", "The values with spin–orbit coupling rest on a further run, with no atom moved and the spins started along c. All the others leave it out.", "The hull is built from a list of measured and predicted phases of these elements, in the same method. Most of those were relaxed by a learned potential and then loosely by DFT, which in a few left the potential's cell as it was.", "In our tests the cohesive energies of 22 transition metals missed by 0.4 eV per atom on average, and a compound carries its elements' errors in proportion.", "The states at the Fermi level are averaged over about 0.1 eV.", "A label such as Ti1 counts that element's sites, in the structure's order.", "Our list of phases has no other structure of this formula, so none was compared.", "r²SCAN can give a metal moments that are too large, or that the real one lacks, and can choose the wrong order."], "values": {"formation_energy_eV_per_atom": -0.344, "energy_above_hull_meV_per_atom": 67, "cohesive_energy_eV_per_atom": 4.55, "band_gap_eV": 0.0, "states_at_fermi_level_per_eV_per_atom": 0.53, "unenhanced_sommerfeld_coefficient_mJ_per_K2_per_mol_of_atoms": 1.25, "density_g_per_cm3": 6.17, "volume_Å3_per_atom": 18.29, "magnetic_order": "antiferromagnetic", "kind_of_order_is_decided_in_this_method": true, "net_moment_μB_per_formula_unit": 0.0, "formation_energy_with_spin_orbit_eV_per_atom": -0.342, "band_gap_with_spin_orbit_eV": 0.0, "states_at_fermi_level_with_spin_orbit_per_eV_per_atom": 0.53, "dimensions_of_bonding": 3, "is_polar": false, "nearest_neighbours_Å": {"Ti–Ti": 2.71, "Ti–Te": 2.76, "Ti–Sn": 2.86}, "neighbours": {"Ti1": "8 Ti at 2.71 to 3.44 Å, 2 Sn at 2.88 Å and 2 Te at 2.93 and 3.05 Å", "Ti2": "8 Ti at 2.71 to 3.29 Å, 1 Te at 2.76 Å and 3 Sn (1 at 2.87 and 2 at 2.92 Å)", "Ti3": "8 Ti at 2.83 to 3.21 Å and 4 Sn (1 at 2.86, 1 at 3.05 and 2 at 3.13 Å)", "Ti4": "9 Ti at 2.84 to 3.44 Å, 2 Te at 2.84 Å and 3 Sn (1 at 3.10, 1 at 3.11 and 1 at 3.12 Å)", "Sn": "12 Ti at 2.86 to 3.13 Å [distorted anticuboctahedron]", "Te": "10 Ti at 2.76 to 3.05 Å"}, "lowest_mixture_of_other_formulas": [{"formula": "Ti3Sn", "space_group": "Pm-3n", "share_of_atoms": 0.727, "formation_energy_eV_per_atom": -0.344, "structure_is_by_analogy": true}, {"formula": "Ti5Te4", "space_group": "I4/m", "share_of_atoms": 0.204, "formation_energy_eV_per_atom": -0.788, "structure_is_from": "the Materials Project"}, {"formula": "Ti", "share_of_atoms": 0.068}], "energy_above_that_mixture_meV_per_atom": 67}, "structure": {"cell": {"a": 16.009, "b": 4.795, "c": 5.259, "beta": 94.64}, "sites": [["Ti", "4i", 0.089, 0, 0.5343], ["Ti", "4i", 0.1719, 0, 0.1045], ["Ti", "4i", 0.2656, 0, 0.6682], ["Ti", "4i", 0.4544, 0, 0.733], ["Sn", "4i", 0.3505, 0, 0.2099], ["Te", "2a", 0, 0, 0]], "relaxed_in": "r²SCAN", "before_relaxation": {"source": "a calculated one from the Alexandria database", "space_group": "C2/m", "cell": {"a": 15.927, "b": 4.834, "c": 5.204, "beta": 94.79}, "sites": [["Ti", "4i", 0.0885, 0, 0.5357], ["Ti", "4i", 0.1721, 0, 0.1014], ["Ti", "4i", 0.2658, 0, 0.6629], ["Ti", "4i", 0.4537, 0, 0.7337], ["Sn", "4i", 0.3509, 0, 0.2075], ["Te", "2a", 0, 0, 0]]}}, "notes_on_the_results": {"notes": ["The formation energy is relative to ω-Ti (lower in r²SCAN than its usual form), grey Sn and trigonal Te."]}, "run_times": {"relaxation_and_ground_state": ["The learned potential PET-MAD, first guess at the structure, which DFT may not use (11 atoms): 14 s on 4 vCPUs (AMD EPYC).", "r²SCAN single point, 2 runs (11 atoms): 17 s (196 k-points, light settings) and 23 s (60 k-points, spin-polarised) on 4 vCPUs (Intel Xeon).", "r²SCAN single point, 41 runs (spin-polarised): from 10 s (11 atoms, 196 k-points, light settings) to 2.0 min (22 atoms, 98 k-points, light settings) on 16 vCPUs, summing to 35 min.", "r²SCAN relaxation, 3 runs (spin-polarised, 6 steps): from 66 s (11 atoms, 192 k-points) to 2.2 min (22 atoms, 105 k-points) on 16 vCPUs (Intel Xeon), summing to 5.2 min.", "r²SCAN single point, 5 runs (22 atoms, spin-polarised, light settings): from 61 s (98 k-points) to 4.1 min (96 k-points) on 16 vCPUs, summing to 13 min.", "r²SCAN single point, 2 runs (22 atoms, 98 k-points, spin-polarised, light settings): 6.1 to 9.6 min each on 32 vCPUs.", "r²SCAN single point, with its SCF unconverged (22 atoms, 98 k-points, spin-polarised, light settings): 16 min on 16 vCPUs (Intel Xeon).", "r²SCAN single point with band energies (11 atoms, 450 k-points, bands at 282 k-points, spin-polarised): 67 s on 16 vCPUs (AMD EPYC).", "r²SCAN single point with density of states (11 atoms, 100 k-points, 800-point k-mesh for the density of states, spin-polarised): 36 s on 16 vCPUs (Intel Xeon).", "r²SCAN+SOC single point with density of states (11 atoms, 100 k-points, 800-point k-mesh for the density of states): 2.9 min on 16 vCPUs (Intel Xeon).", "Together these used 28 vCPU-hours."]}}